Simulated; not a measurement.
{"formula": "Ca3Ag3P", "space_group": "Cmcm", "property": "relaxed structure and formation energy", "method": {"name": "r²SCAN", "program": "dft", "known_error": "On alloys and other crystals with few anions or none in our tests, it missed measured formation enthalpies by 0.05 eV per atom and volumes by 1.5% on average. Its competing phases and elements may have used any of our builds. Put on one zero, their energies agreed within 0.13 meV per atom in nine of ten, but about one magnetic run in fifty ended in another state."}, "notes": ["A learned potential took the relaxation's first steps, and DFT finished it. No distortion of lower symmetry was looked for, except any that an order of spins or orbitals brings, so the crystal may be unstable against one.", "The hull is built from a list of measured and predicted phases of these elements, in the same method. Most of those were relaxed by a learned potential and then loosely by DFT, which in a few left the potential's cell as it was.", "In our tests the cohesive energies of 22 transition metals missed by 0.4 eV per atom on average, and a compound carries its elements' errors in proportion.", "The states at the Fermi level are averaged over about 0.1 eV.", "A label such as Ca1 counts that element's sites, in the structure's order.", "The formation energy is relative to fcc Ca, fcc Ag and black P (measured enthalpies usually start from red P or else from white P, which lies higher).", "Our list of phases has no other structure of this formula, so none was compared."], "structure": {"cell": {"a": 7.222, "b": 21.709, "c": 4.377}, "sites": [["Ca", "4c", 0, 0.071, 0.25], ["Ca", "8g", 0.2444, 0.3169, 0.25], ["Ag", "4c", 0, 0.5906, 0.25], ["Ag", "8g", 0.1983, 0.4594, 0.25], ["P", "4c", 0, 0.2088, 0.25]], "relaxed_in": "r²SCAN", "before_relaxation": {"source": "a calculated one from the Open Quantum Materials Database", "space_group": "Cmcm", "cell": {"a": 7.25, "b": 21.861, "c": 4.41}, "sites": [["Ca", "4c", 0, 0.0719, 0.25], ["Ca", "8g", 0.2457, 0.3162, 0.25], ["Ag", "4c", 0, 0.5934, 0.25], ["Ag", "8g", 0.2015, 0.4589, 0.25], ["P", "4c", 0, 0.209, 0.25]]}}, "values": {"formation_energy_eV_per_atom": -0.615, "energy_above_hull_meV_per_atom": 42, "cohesive_energy_eV_per_atom": 3.22, "band_gap_eV": 0.0, "states_at_fermi_level_per_eV_per_atom": 0.31, "unenhanced_sommerfeld_coefficient_mJ_per_K2_per_mol_of_atoms": 0.72, "density_g_per_cm3": 4.6, "volume_Å3_per_atom": 24.51, "magnetic_order": "none", "dimensions_of_bonding": 3, "is_polar": false, "nearest_neighbours_Å": {"Ag–Ag": 2.81, "Ca–P": 2.92}, "neighbours": {"Ca1": "1 P at 2.99 Å and 8 Ag (4 at 3.16, 2 at 3.26 and 2 at 3.64 Å)", "Ca2": "3 P (2 at 2.92 and 1 at 2.94 Å) and 3 Ag (1 at 3.11 and 2 at 3.45 Å)", "Ag1": "6 Ag (4 at 2.83 and 2 at 3.19 Å) and 6 Ca (4 at 3.45 and 2 at 3.64 Å)", "Ag2": "6 Ag at 2.81 to 3.19 Å and 4 Ca (1 at 3.11, 2 at 3.16 and 1 at 3.26 Å)", "P": "7 Ca (4 at 2.92, 2 at 2.94 and 1 at 2.99 Å)"}, "shortest_distances_of_other_pairs_Å": {"Ca–Ca": 3.53}, "lowest_mixture_of_other_formulas": [{"formula": "CaAg2", "space_group": "Imma", "share_of_atoms": 0.643, "formation_energy_eV_per_atom": -0.28, "structure_is_from": "the Materials Project"}, {"formula": "Ca3P2", "space_group": "C2/m", "share_of_atoms": 0.357, "formation_energy_eV_per_atom": -1.334, "structure_is_from": "OQMD"}], "energy_above_that_mixture_meV_per_atom": 42}, "notes_on_the_results": {"notes": ["Through its 1 P, Ca1 shares corners with 6 Ca (Ca–P–Ca 79 to 143°). Through its 3 P, Ca2 shares edges with 3 Ca, and corners with 12 Ca (Ca–P–Ca 74 to 158°). That count leaves out Ag.", "No lower state came from starting with parallel spins."]}, "run_times": {"relaxation_and_ground_state": ["The learned potential PET-MAD, first guess at the structure, which DFT may not use (14 atoms): 10 s on 4 vCPUs (AMD EPYC).", "r²SCAN single point, 4 runs (14 atoms): from 9 s (96 k-points, light settings) to 24 s (32 k-points, spin-polarised) on 4 vCPUs (AMD EPYC), summing to 73 s.", "r²SCAN single point (14 atoms, 288 k-points): 13 s on 16 vCPUs (AMD EPYC).", "r²SCAN relaxation, 2 runs (14 atoms): 13 s (112 k-points, 5 steps) and 16 s (288 k-points, 4 steps) on 16 vCPUs (AMD EPYC).", "r²SCAN single point with band energies (14 atoms, 144 k-points, bands at 142 k-points): 25 s on 16 vCPUs (AMD EPYC).", "Together these used 23 vCPU-minutes."]}}